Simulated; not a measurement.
{"formula": "Ti2Ni2InBi", "space_group": "I-42d", "property": "infrared spectrum", "method": {"name": "r²SCAN, from the harmonic vibrations at Γ and the Born charges", "program": "dft", "known_error": "In our tests of r²SCAN on 200 measured infrared and Raman lines of 41 crystals, half of the frequencies were within 1.6% and nine in ten within 7%, soft ones worst, but no intensity was compared with a measurement."}, "notes": ["By symmetry, the optical modes are 2A1 + 4B1, seen in Raman spectra alone; 4B2 + 10E, seen in both Raman and infrared spectra; and 3A2, seen in neither.", "Only a few kinds of bond are examined in naming a mode's motion, so it may also stretch others.", "The lines are at their harmonic, transverse frequencies. Stability away from Γ wasn't calculated. Intensities are areas, averaged over directions and for a mole of the formula as it's written. A relative one has the largest as 100, and is null where symmetry forbids the line. Brackets give the direction of the field that is absorbed. Only the main shares of the kinetic energy are given.", "The values leave out spin–orbit coupling.", "The remaining notes are on the crystal's structure and ground state.", "Without spin–orbit coupling, the gap in r²SCAN of a compound of Pb, Bi or Po can be far wider than the real one, as it is in PbTe and Bi₂Te₃."], "values": {"infrared_active_lines": 14, "strongest_line_cm-1": 234, "its_intensity_km_per_mol": 1026, "total_intensity_km_per_mol": 2642, "highest_polar_longitudinal_frequency_cm-1": 274, "lines": [{"frequency_cm-1": 83, "symmetry": "E (⊥ c)", "relative_intensity": 0, "raman_active": true, "kinetic_energy": "Bi 76%"}, {"frequency_cm-1": 88, "symmetry": "E (⊥ c)", "relative_intensity": 0, "raman_active": true, "kinetic_energy": "In 48%, Bi 22%, Ti 16%"}, {"frequency_cm-1": 93, "symmetry": "B1", "relative_intensity": null, "raman_active": true, "kinetic_energy": "Bi 79%"}, {"frequency_cm-1": 106, "symmetry": "E (⊥ c)", "relative_intensity": 0, "raman_active": true, "kinetic_energy": "In 57%, Bi 21%, Ti 19%"}, {"frequency_cm-1": 110, "symmetry": "B2 (∥ c)", "relative_intensity": 0, "raman_active": true, "kinetic_energy": "Bi 45%, In 36%, Ni 16%"}, {"frequency_cm-1": 120, "symmetry": "B1", "relative_intensity": null, "raman_active": true, "kinetic_energy": "In 70%"}, {"frequency_cm-1": 195, "symmetry": "E (⊥ c)", "relative_intensity": 1, "raman_active": true, "kinetic_energy": "Ni 56%, Ti 42%"}, {"frequency_cm-1": 204, "symmetry": "E (⊥ c)", "relative_intensity": 0, "raman_active": true, "kinetic_energy": "Ni 64%, Ti 29%", "motion": "stretches Ni–Bi"}, {"frequency_cm-1": 206, "symmetry": "E (⊥ c)", "relative_intensity": 2, "raman_active": true, "kinetic_energy": "Ti 33%, Ni 30%, In 26%"}, {"frequency_cm-1": 206, "symmetry": "A1", "relative_intensity": null, "raman_active": true, "kinetic_energy": "Ni 81%, Ti 19%"}, {"frequency_cm-1": 206, "symmetry": "A2", "relative_intensity": null, "raman_active": false, "kinetic_energy": "Ni 77%, Ti 23%"}, {"frequency_cm-1": 207, "symmetry": "B2 (∥ c)", "relative_intensity": 0, "raman_active": true, "kinetic_energy": "Ti 33%, Ni 29%, In 26%", "motion": "stretches Ni–Bi"}, {"frequency_cm-1": 221, "symmetry": "A2", "relative_intensity": null, "raman_active": false, "kinetic_energy": "Ti 56%, Ni 44%"}, {"frequency_cm-1": 224, "symmetry": "A1", "relative_intensity": null, "raman_active": true, "kinetic_energy": "Ti 81%, Ni 19%"}, {"frequency_cm-1": 228, "symmetry": "B1", "relative_intensity": null, "raman_active": true, "kinetic_energy": "Ni 66%, Ti 21%", "motion": "stretches Ni–Bi"}, {"frequency_cm-1": 233, "symmetry": "B2 (∥ c)", "relative_intensity": 33, "raman_active": true, "kinetic_energy": "Ni 78%"}, {"frequency_cm-1": 234, "symmetry": "E (⊥ c)", "relative_intensity": 100, "raman_active": true, "kinetic_energy": "Ni 47%, Ti 42%", "motion": "stretches Ni–Bi"}, {"frequency_cm-1": 235, "symmetry": "A2", "relative_intensity": null, "raman_active": false, "kinetic_energy": "Ni 79%, Ti 21%"}, {"frequency_cm-1": 238, "symmetry": "E (⊥ c)", "relative_intensity": 24, "raman_active": true, "kinetic_energy": "Ti 49%, Ni 27%, In 23%"}, {"frequency_cm-1": 240, "symmetry": "B2 (∥ c)", "relative_intensity": 51, "raman_active": true, "kinetic_energy": "Ni 56%, Ti 37%", "motion": "stretches Ni–Bi"}, {"frequency_cm-1": 244, "symmetry": "E (⊥ c)", "relative_intensity": 10, "raman_active": true, "kinetic_energy": "Ti 65%, Ni 19%"}, {"frequency_cm-1": 250, "symmetry": "B1", "relative_intensity": null, "raman_active": true, "kinetic_energy": "Ti 54%, In 26%, Ni 19%"}, {"frequency_cm-1": 251, "symmetry": "E (⊥ c)", "relative_intensity": 35, "raman_active": true, "kinetic_energy": "Ti 80%"}]}, "structure": {"cell": {"a": 5.971, "c": 11.973}, "sites": [["Ti", "8c", 0, 0, 0.2436], ["Ni", "8d", 0.2489, 0.25, 0.125], ["In", "4a", 0, 0, 0], ["Bi", "4b", 0, 0, 0.5]], "relaxed_in": "r²SCAN", "starting_structure": "a calculated one from the Open Quantum Materials Database"}, "ground_state": {"method": "r²SCAN", "program": "dft", "energy_above_hull_meV_per_atom": 0, "magnetic_order": "none"}, "notes_on_the_results": {"notes": ["The Born charges, as means over directions and each element's atoms, are 2.83 for Ti, −3.99 for Ni, 0.88 for In and 1.44 for Bi. A line's dipole needn't follow from the mean Born charges, since their principal values run from 2.32 to 3.35 for Ti."]}, "run_times": {"this_property": ["r²SCAN DFPT Γ-point phonons, permittivity and Born charges with their ground state (12 atoms, 200 k-points, further k-points of its own for the field's response): 2.5 min on 16 vCPUs (Intel Xeon)."]}}